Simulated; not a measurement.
{"formula": "Rb3YU2Se6", "space_group": "C2/m", "property": "band gap", "method": {"name": "HSE06, without phonons or spin–orbit coupling", "program": "dft", "known_error": "We have no test on such magnets, and in our tests on four magnetic dioxides of actinides HSE06 missed the measured gap by 0.3 eV on average."}, "notes": ["Whether the gap is direct is judged in the zone of the magnetic cell, which is twice as large as the crystal's primitive cell and folds its bands.", "HSE06 with spin–orbit coupling isn't set up here for magnets.", "Spin–orbit coupling, which is left out, splits a partly filled f shell, and may change this gap markedly.", "The remaining notes are on the crystal's structure and ground state.", "A partly filled 5f shell has several states in r²SCAN, and a calculation can end in one that is up to 0.1 eV per atom above the lowest, with another gap and another ranking of the magnetic orders.", "The ground state's moments on uranium are the spins alone, without the orbital moments that spin–orbit coupling brings. The real moments on uranium, and their order, may be quite different, or they may vanish.", "r²SCAN puts the filled 5f levels of uranium too high and the empty ones too low, so the real gap may be much wider than r²SCAN's.", "r²SCAN+rVV10 can choose the wrong magnetic order, or give one to a crystal that really has none."], "values": {"band_gap_eV": 1.26, "gap_type": "direct", "least_direct_gap_eV": 1.26, "band_gap_with_spin_orbit_eV": null}, "structure": {"cell": {"a": 7.438, "b": 12.88, "c": 8.289, "beta": 107.41}, "sites": [["Rb", "2a", 0, 0, 0], ["Rb", "4g", 0, 0.3321, 0], ["Y", "2d", 0, 0.5, 0.5], ["U", "4h", 0, 0.1666, 0.5], ["Se", "4i", 0.2412, 0, 0.7017], ["Se", "8j", 0.2301, 0.337, 0.7012]], "relaxed_in": "r²SCAN+rVV10", "starting_structure": "a calculated one from the Alexandria database"}, "ground_state": {"method": "r²SCAN+rVV10", "program": "dft", "energy_above_hull_meV_per_atom": 3, "band_gap_eV": 0.4, "magnetic_order": "antiferromagnetic"}, "run_times": {"this_property": ["HSE06 single point with band energies (24 atoms, 12 k-points, bands at 7 k-points, spin-polarised): 2.0 h on 32 vCPUs (Intel Xeon).", "PBEsol+U single point, 2 runs (24 atoms, 4 k-points, spin-polarised): 30 s to 17 min each on 4 vCPUs (Intel Xeon).", "PBEsol+U search for the lowest filling of the orbitals (24 atoms, 4 k-points, spin-polarised, light settings): 13 min on 4 vCPUs (Intel Xeon).", "HSE06 single point with band energies, with its SCF unconverged, 2 runs (24 atoms, 12 k-points, bands at 7 k-points, spin-polarised): 8.1 to 16 min each on 32 vCPUs (Intel Xeon).", "Together these used 79 vCPU-hours."]}}